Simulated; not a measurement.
{"formula": "HfZr5", "space_group": "P-62m", "property": "orbital make-up of the electronic states", "method": {"name": "r²SCAN, with Löwdin's projections of the states", "program": "our DFT code", "known_error": "In our tests on 61 crystals, our DFT code and VASP agreed within 0.05 eV on a centre and 1 point on a share nine times in ten, but another choice of orbitals often changes a share by 10 to 60% of itself, and typically moves a centre by 0.1 eV, or by 0.3 for an early metal's d and 0.7 for a metal's p."}, "notes": ["Our DFT code projects the states on free atoms' orbitals, made orthogonal by Löwdin's method, and our own script averages over energy, so counts and shares are approximate.", "A shell's centre is the mean energy of the middle 80% of its filled states, over all its element's atoms, and its marks are the means around their 10% and 90% points. Its count includes its share of the bonds, so a formally empty shell has one too.", "Energies are from the Fermi level, and states are counted down to −17 eV. A shell may have gaps between its marks, so its centre is a mean and needn't be a level. Weight in a distant band can pull a mark far out, and the centre too.", "Densities of states are of both spins, and are converged to about 5%, except beside narrow peaks and in dips. Those at the Fermi level are averaged over about 0.1 eV, so beside a steep edge they take in its tail.", "The rest of the states lies in shells that aren't named, such as most elements' outer s, or in no orbital, as between the atoms. Most metals' empty p shells aren't projected on, so their neighbours' counts and shares take in part of that weight.", "These states are calculated without spin–orbit coupling, which would split Hf 5d."], "structure": {"cell": {"a": 5.608, "c": 5.136}, "sites": [["Hf", "1a", 0, 0, 0], ["Zr", "2c", "1/3", "2/3", 0], ["Zr", "3g", 0.3298, 0, 0.5]], "relaxed_in": "r²SCAN", "starting_structure": "a calculated one from the Open Quantum Materials Database"}, "values": {"filled_shells": {"Hf 5d": {"electrons_per_atom": 3.0, "centre_eV": -1.59, "lower_mark_eV": -2.9, "upper_mark_eV": -0.5}, "Zr 4d": {"electrons_per_atom": 3.1, "centre_eV": -1.59, "lower_mark_eV": -2.9, "upper_mark_eV": -0.5}}, "states_at_the_fermi_level_per_eV_per_atom": 0.75, "mean_states_per_eV_per_atom_in_ranges_from_the_fermi_level": {"−1.5 to 0 eV": 1.12, "−0.3 to 0 eV": 0.64, "0 to 0.3 eV": 1.21, "0 to 1.5 eV": 1.58}, "shares_at_the_fermi_level_percent": {"Zr 4d": 76, "Hf 5d": 13, "the rest": 11}, "states_at_the_fermi_level_per_eV_per_atom_of_its_element": {"Hf 5d": 0.59, "Zr 4d": 0.68}}, "ground_state": {"method": "r²SCAN", "program": "our DFT code", "energy_above_hull_meV_per_atom": 27, "magnetic_order": "none"}, "notes_on_the_results": {"notes": ["Within 1.5 eV of the Fermi level the density of states, per eV and atom and averaged over about 0.1 eV, is highest (1.84) at the upper end of that range. Within 1.5 eV of the Fermi level it is lowest (0.54) at −0.35 eV.", "The remaining notes are on the crystal's structure and ground state.", "Another structure of this formula, one from our own calculations in space group Pmmm, lies 27 meV per atom below the crystal."]}, "run_times": {"this_property": ["Our DFT code, r²SCAN single point with density of states (6 atoms, 448 k-points, 2,548-point k-mesh for the density of states): 48 s on 4 vCPUs (Intel Xeon)."]}}